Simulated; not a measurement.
{"formula": "Hf5Co4Pt", "space_group": "P4/mmm", "property": "magnetocrystalline anisotropy and orbital moments", "method": {"name": "r²SCAN with spin–orbit coupling, in the projected form, by second variation, summed by tetrahedra", "program": "dft", "known_error": "On 20 ferromagnetic metals in our tests, given their measured structures and orders, it had the measured easy direction for 16 and the anisotropy constant within a factor of two for 10, but another order can reverse its sign. r²SCAN has no unique form for spins that can tilt. On 60 random magnets with small cells, in the DFT code but with smearing, older PAW data and coarser k-meshes, the spin–orbit part in its multicollinear form, which we trust less, differed from the projected form's by a median of 21%, and had the other sign for 6. In the projected form, second variation came within 10% of self-consistent runs for 56 of the 58 of those that had both."}, "notes": ["With so heavy an element, second variation can be a third off a self-consistent result.", "The anisotropy is for 0 K, and includes the dipolar energy. We haven't tested the orbital moments against measurements.", "The remaining notes are on the crystal's structure and ground state.", "r²SCAN puts the magnetic metals Cr, Fe and Co too low in energy beside many of their compounds, so one that has been made can seem unstable, most of all where that element is among its competing phases.", "r²SCAN can give a metal moments that are too large, or that the real one lacks, and can choose the wrong order."], "values": {"anisotropy_constant_MJ_per_m3": 0.42, "anisotropy_energy_meV_per_magnetic_atom": 0.11, "easy_axis": "c", "direction_is_clear_of_the_k_point_error": true, "orbital_moments_μB": {"spins along c": {"Hf1": -0.013, "Hf2": -0.011, "Hf3": -0.007, "Co1": 0.069, "Co2": 0.073}, "spins along a": {"Hf1": -0.015, "Hf2": -0.013, "Hf3": -0.004, "Co1": 0.067, "Co2": 0.074}}}, "structure": {"cell": {"a": 3.198, "c": 16.056}, "sites": [["Hf", "1a", 0, 0, 0], ["Hf", "2g", 0, 0, 0.1958], ["Hf", "2g", 0, 0, 0.3923], ["Co", "2h", 0.5, 0.5, 0.0979], ["Co", "2h", 0.5, 0.5, 0.2945], ["Pt", "1d", 0.5, 0.5, 0.5]], "relaxed_in": "r²SCAN", "starting_structure": "a guess, made by putting other elements into a known structure and scaling its cell"}, "ground_state": {"method": "r²SCAN", "program": "dft", "energy_above_hull_meV_per_atom": 46, "magnetic_order": "antiferromagnetic"}, "notes_on_the_results": {"notes": ["In the calculated order, spins are parallel out to 6.40 Å, and opposed in all of the Co2–Co2 pairs at 6.60 Å and in none of the Co1–Co2 pairs at 7.07 Å. An element's sites are numbered as they come in the structure. The real crystal's pattern can be another.", "Spin–orbit coupling is added to the collinear state by second variation. In r²SCAN the spin moments within atomic spheres are Hf1 ±0.18, Hf2 ±0.17, Hf3 ±0.09, Co1 ±1.46, Co2 ±1.56 μB.", "The easy axis is c. Spins at right angles to it, along a, cost 0.108 meV per magnetic atom more, so K = 0.42 MJ/m³, to within about 0.08 from the k-points and how they are summed.", "In meV per magnetic atom, the energy along a less that along c is made of +0.077 from spin–orbit coupling in second variation with smearing, +0.043 from removing the smearing and −0.012 from the dipolar fields between the atoms (without a sample's shape). Half the change in each element's spin–orbit energy is Hf −0.005, Co −0.025, Pt +0.071. That splits what two elements cause together equally between them, and would add up to the first part if second order were exact. Here the shares add up to +0.041, which is far from it, so they are at best a rough guide to which element causes the anisotropy.", "Orbital moments are means over a site's atoms, projected on orthogonalised (Löwdin) atomic orbitals, in second variation, and positive where parallel to the atom's spin.", "The dipolar part is summed over the spin density of the run without spin–orbit coupling. It leaves out each atom's field on itself, taking an atom to be all the points that lie nearest to it. With touching spheres as the atoms, it would be −0.013 meV per magnetic atom, in place of −0.012.", "In its projected form, r²SCAN sees the spin density only along the direction that is being tested, so a tilt of the spins away from that direction has no exchange field.", "By the DFT code's own check, second variation's spin–orbit part may be off even in sign, through terms of higher order in the coupling or too coarse a k-mesh.", "The finest k-mesh has 4,374 points. The directions' energies are summed on it by tetrahedra, which have no smearing but converge more slowly with the k-mesh. The density, the spin and orbital moments and the elements' shares have a Gaussian smearing of 0.1 eV. The PAW data and the cutoff, of 627 eV, are the defaults of the DFT code."]}, "run_times": {"this_property": ["r²SCAN single point (20 atoms, 162 k-points, spin-polarised): 4.7 min on 16 vCPUs (Intel Xeon).", "NumPy and SciPy, dipolar sum over the spin density: 20 s on 16 vCPUs (Intel Xeon).", "r²SCAN single point with force-theorem magnetic anisotropy, continued from the converged state, 3 runs (20 atoms, 162 k-points, spin-polarised): from 13 min to 55 min (4,374-point k-mesh for the non-self-consistent bands) on 16 vCPUs (Intel Xeon), summing to 85 min.", "Together these used 24 vCPU-hours."]}}